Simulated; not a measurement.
{"formula": "Na2Cr2TaSe6", "space_group": "C2/m", "property": "effective masses", "method": {"name": "r²SCAN without spin–orbit coupling or phonons, as the bare bands' conductivity masses, averaged over each edge's carriers at 300 K", "program": "The DFT code and BoltzTraP2 26.3.1", "known_error": "We have no test on magnets, whose masses depend strongly on the functional."}, "notes": ["A carrier's mass is the harmonic mean over directions.", "The distance to the next band is the least at one k-point, among the states within 0.1 eV of the edge.", "A density-of-states mass is that of one band with both spins which would hold as many carriers.", "Spin–orbit coupling on its heavy atoms can change the masses markedly.", "The moments are held in their order, which a real crystal may have lost at 300 K. Another order, even of nearly the same energy, can halve or double a heavy mass.", "Coordinates of k are in the reciprocal axes of the conventional cell.", "The remaining notes are on the crystal's structure and ground state.", "r²SCAN can choose the wrong magnetic order, or give one to a crystal that really has none."], "caution": "Some of these results are doubtful; see the notes after them.", "values": {"electron_mass_mₑ": 1.7, "electron_masses_by_direction_mₑ": {"along a": 0.71, "along b": 3.8, "normal to the ab plane": 9.4}, "electron_density_of_states_mass_mₑ": 4.1, "effective_density_of_conduction_states_at_300_K_per_cm3": 2.1e+20, "conduction_bottom_at": "near k = (0.2, 0.72, −0.34)", "distance_to_the_next_conduction_band_of_its_spin_eV": 0.01, "distance_to_the_conduction_bottom_of_the_other_spin_eV": 0.07, "hole_mass_mₑ": 1.9, "hole_masses_by_direction_mₑ": {"along b": 1.2, "at 3° from the normal to the bc plane": 1.9, "at 3° from c": 5.0}, "hole_density_of_states_mass_mₑ": 3.0, "effective_density_of_valence_states_at_300_K_per_cm3": 1.3e+20, "valence_top_at": "near k = (0.22, 0.49, 0.38)", "distance_to_the_next_valence_band_of_its_spin_eV": 0.8, "distance_to_the_valence_top_of_the_other_spin_eV": 0.88}, "structure": {"cell": {"a": 6.37, "b": 11.344, "c": 7.304, "beta": 107.03}, "sites": [["Na", "4g", 0, 0.1665, 0], ["Cr", "4h", 0, 0.3338, 0.5], ["Ta", "2c", 0, 0, 0.5], ["Se", "4i", 0.267, 0, 0.2915], ["Se", "8j", 0.2326, 0.1711, 0.7028]], "relaxed_in": "r²SCAN", "starting_structure": "a calculated one from the Alexandria database"}, "ground_state": {"method": "r²SCAN", "program": "dft", "energy_above_hull_meV_per_atom": 59, "magnetic_order": "ferromagnetic", "kind_of_order_is_decided_in_this_method": false}, "notes_on_the_results": {"notes": ["The gap of these bands, 0.24 eV, is well under HSE06's, 0.80, but HSE06 can overstate the gaps of such compounds, so either may be the nearer.", "The real crystal may be a metal, without these band edges.", "The remaining notes are on the crystal's structure and ground state.", "The magnetic order is undecided, since the lowest states are too close to rank with confidence.", "Calculated moments can open a gap as narrow as this crystal's in one that is really a metal, as r²SCAN's do in TaSe₂, though a real gap may also be wider."]}, "run_times": {"this_property": ["r²SCAN single point with band energies, 6 runs (11 atoms, 160 k-points, spin-polarised): from 16 s (bands at 2 k-points) to 73 s (bands at 320 k-points) on 16 vCPUs (Intel Xeon), summing to 4.8 min.", "BoltzTraP2, band interpolation and Boltzmann transport (11 atoms, 7 bands, 584 irreducible k-points): 7 s on 4 vCPUs (AMD EPYC).", "Together these used 78 vCPU-minutes."]}}